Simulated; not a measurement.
{"formula": "Y2Ti2O7", "space_group": "Fd-3m", "property": "relaxed structure and ground state", "method": {"name": "vdW-DF2", "program": "VASP 6.6.1", "in_general": "The crystal is relaxed with density functional theory in VASP, a plane-wave PAW code, using vdW-DF2, a nonlocal van der Waals functional, with spin. DFT starts from a learned potential's guess (PET-MAD or PET-OMat) where that lies near the starting structure, and from the starting structure too where the guess goes far. A few collinear magnetic orders are tried wherever a moment survives, and the relaxation keeps the starting symmetry unless such an order lowers it. All this is at 0 K, for perfectly ordered crystals, without zero-point energy, spin–orbit coupling or a Hubbard U. VASP gives the energies, forces and stresses, and our own optimiser moves the atoms and the cell, with the stress corrected for the finite cutoff."}, "structure": {"origin_choice": 2, "cell": {"a": 10.303}, "sites": [["Y", "16c", 0, 0, 0], ["Ti", "16d", 0.5, 0.5, 0.5], ["O", "8a", 0.125, 0.125, 0.125], ["O", "48f", 0.4208, 0.125, 0.125]], "relaxed_in": "vdW-DF2", "starting_structure": "a measured one from the Crystallography Open Database", "before_relaxation": {"space_group": "Fd-3m", "origin_choice": 2, "cell": {"a": 10.099}, "sites": [["Y", "16c", 0, 0, 0], ["Ti", "16d", 0.5, 0.5, 0.5], ["O", "8a", 0.125, 0.125, 0.125], ["O", "48f", 0.4247, 0.125, 0.125]]}}, "values": {"volume_Å3_per_atom": 12.43, "density_g_per_cm3": 4.68, "formation_energy_eV_per_atom": -3.697, "band_gap_eV": 2.69, "least_direct_gap_eV": 2.73, "magnetic_order": "none"}, "measured": ["Measured at 293 K: a = 10.099 Å (Chtoun et al., European Journal of Solid State and Inorganic Chemistry 34, 553, 1997; COD 4030878). The relaxed volume is 6.2% larger. In the measured cell, the relaxed fractional coordinates put every atom within 0.04 Å of its measured place."], "notes_on_the_results": {"notes": ["Relaxed Y₂Ti₂O₇: space group Fd-3m, 22 atoms in the primitive cell, 12.43 Å³ per atom, 4.68 g/cm³", "Neighbours: Y has 8 O (2 at 2.23 and 6 at 2.53 Å, the nearest two 180° apart). Ti has 6 O at 2.00 Å [TiO₆ octahedron, angles 84 to 96°]. O1 has 4 Y at 2.23 Å. O2 has 2 Ti at 2.00 Å (132° apart) and 2 Y at 2.53 Å. The shortest Y–Y distance is 3.64 Å, Y–Ti 3.64 Å and Ti–Ti 3.64 Å.", "Formation energy: −3.697 eV per atom, from hcp Y (space group P6_3/mmc), hcp Ti (space group P6_3/mmc) and O₂ molecules.", "Magnetism: no moments survive from a start with parallel spins.", "Band gap (vdW-DF2): 2.69 eV, indirect, from X to Γ. The least direct gap is 2.73 eV, at Γ."]}, "run_times": {"this_calculation": ["VASP, vdW-DF2 single point, 2 runs (22 atoms): 84 s (16 k-points, spin-polarised, light settings) and 2.2 min (4×4×4 k-mesh) on 32 vCPUs (AMD EPYC).", "The learned potential PET-OMat, finite-difference Hessian to precondition DFT's relaxation (22 atoms): 8 s on 4 vCPUs (AMD EPYC).", "VASP, vdW-DF2 relaxation (22 atoms, 16 k-points, 3 steps): 2.5 min on 32 vCPUs (AMD EPYC).", "VASP, vdW-DF2 single point with band energies (22 atoms, 4×4×4 k-mesh, bands at 25 k-points): 3.4 min on 32 vCPUs (AMD EPYC).", "Together these used 5.1 vCPU-hours."]}}